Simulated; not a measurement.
{"formula": "Cs2SiSe4", "space_group": "C2/m", "property": "phonon spectrum", "method": {"name": "harmonic phonons by finite displacements in r²SCAN+rVV10", "program": "The DFT code for the forces and phonopy 4.13 for the interpolation, with our own scripts for the force constants and sums", "known_error": "In our tests of r²SCAN on insulators without moments, the highest optical frequency at Γ, without any longitudinal shift, was typically 1.3% from the measured one (91 crystals) and the entropy at 298 K 1.2% (62), with nine in ten within about 6 and 4%, but one soft polar mode was 30% too low."}, "notes": ["The force constants are from frozen waves at 6 distinct wavevectors, on a superlattice that is at least 15 Å across.", "The LO–TO splitting is from Born charges and ε∞ found by perturbation theory with r²SCAN.", "The optical frequencies at Γ are without the shift of the longitudinal modes.", "The sums over the modes are given whether or not the crystal survives to each temperature, and leave out anharmonicity and thermal expansion.", "An instability between the calculated wavevectors could be missed, as could a weak one to a uniform strain.", "The Debye temperature is that of a Debye spectrum with the same mean frequency, and can lie far from the usual one, which rests on the sound waves.", "The dispersion's lines are in the reciprocal axes of the conventional cell, and run from Γ up to the wave that doubles the primitive cell. A point with * is interpolated, which is least sure for the lowest branches, and can make a real mode imaginary. At ζ = 0 the longitudinal modes have their shift for that direction.", "Wavevectors q are in the reciprocal axes of the conventional cell.", "The remaining notes are on the crystal's structure and ground state.", "The gap in r²SCAN+rVV10 is typically 20 to 30% too narrow, by our tests."], "structure": {"cell": {"a": 15.162, "b": 7.577, "c": 10.027, "beta": 121.97}, "sites": [["Cs", "4i", 0.0878, 0, 0.3522], ["Cs", "4i", 0.3407, 0, 0.2186], ["Si", "4i", 0.3435, 0, 0.7997], ["Se", "4i", 0.1869, 0, 0.7687], ["Se", "4i", 0.3731, 0, 0.6072], ["Se", "8j", 0.0887, 0.2554, 0.0361]], "relaxed_in": "r²SCAN+rVV10", "starting_structure": "a measured one from the Crystallography Open Database"}, "values": {"has_imaginary_modes": false, "highest_frequency_cm-1": 518, "optical_frequencies_at_gamma_cm-1": [31, 39, 42, 43, 50, 52, 52, 53, 56, 58, 58, 62, 69, 73, 74, 75, 76, 80, 85, 88, 103, 106, 108, 116, 118, 131, 134, 147, 175, 220, 223, 249, 255, 368, 392, 393, 401, 501, 504], "highest_longitudinal_frequency_at_gamma_cm-1": 518, "frequencies_at_zone_boundary_cm-1": {"q = (0, 0, 1/2)": [16, 24, 25, 33, 40, 42, 43, 49, 51, 53, 53, 57, 58, 60, 63, 64, 67, 76, 76, 76, 80, 88, 88, 102, 106, 111, 118, 120, 131, 134, 147, 175, 220, 223, 249, 255, 368, 393, 401, 401, 505, 509], "q = (1, 0, 0)": [20, 31, 31, 35, 36, 39, 44, 47, 47, 50, 52, 57, 64, 64, 64, 65, 72, 72, 73, 76, 79, 84, 89, 99, 105, 112, 118, 118, 131, 133, 148, 174, 220, 223, 249, 255, 370, 390, 391, 409, 505, 512], "q = (1, 0, 1/2)": [23, 27, 29, 37, 40, 44, 45, 48, 48, 54, 55, 56, 60, 63, 64, 67, 69, 70, 72, 72, 81, 83, 89, 100, 105, 110, 118, 119, 131, 133, 148, 174, 220, 223, 249, 255, 370, 388, 390, 408, 506, 511], "q = (1/2, 1/2, 1/2)": [26, 37, 38, 43, 46, 46, 48, 48, 51, 53, 55, 58, 60, 60, 64, 66, 70, 72, 74, 77, 82, 85, 96, 100, 106, 109, 116, 123, 129, 134, 147, 172, 219, 221, 250, 254, 372, 387, 395, 400, 503, 505], "q = (1/2, 1/2, 0)": [29, 31, 33, 44, 47, 47, 48, 49, 50, 53, 54, 56, 57, 60, 62, 65, 72, 73, 75, 78, 85, 85, 96, 100, 107, 110, 115, 122, 129, 134, 147, 172, 219, 221, 250, 254, 372, 387, 395, 401, 501, 504]}, "dispersion_cm-1": {"(ζ, 0, 0)": {"ζ = 0": [0, 0, 0, 31, 39, 42, 43, 49, 52, 53, 53, 57, 58, 58, 62, 71, 73, 75, 76, 78, 82, 85, 88, 103, 106, 111, 118, 119, 131, 134, 147, 175, 220, 223, 249, 255, 368, 393, 401, 401, 502, 504], "ζ = 1/2*": [13, 18, 31, 34, 38, 39, 42, 47, 50, 53, 54, 56, 58, 59, 65, 70, 73, 74, 75, 77, 79, 85, 89, 103, 105, 111, 117, 118, 131, 134, 148, 174, 220, 223, 249, 255, 369, 392, 394, 407, 503, 508], "ζ = 1": [20, 31, 31, 35, 36, 39, 44, 47, 47, 50, 52, 57, 64, 64, 64, 65, 72, 72, 73, 76, 79, 84, 89, 99, 105, 112, 118, 118, 131, 133, 148, 174, 220, 223, 249, 255, 370, 390, 391, 409, 505, 512]}, "(0, ζ, 0)": {"ζ = 0": [0, 0, 0, 31, 39, 42, 43, 49, 52, 53, 53, 56, 58, 58, 69, 73, 73, 74, 76, 79, 80, 85, 89, 103, 106, 108, 116, 118, 133, 134, 147, 175, 220, 223, 250, 255, 368, 392, 401, 401, 501, 504], "ζ = 1/2*": [24, 28, 37, 40, 46, 48, 48, 50, 51, 53, 55, 56, 58, 58, 63, 69, 72, 74, 75, 77, 84, 86, 96, 100, 106, 109, 114, 122, 129, 135, 147, 173, 219, 221, 250, 254, 371, 387, 394, 402, 501, 504], "ζ = 1": [20, 31, 31, 35, 36, 39, 44, 47, 47, 50, 52, 57, 64, 64, 64, 65, 72, 72, 73, 76, 79, 84, 89, 99, 105, 112, 118, 118, 131, 133, 148, 174, 220, 223, 249, 255, 370, 390, 391, 409, 505, 512]}, "(0, 0, ζ)": {"ζ = 0": [0, 0, 0, 31, 39, 42, 43, 49, 52, 53, 53, 57, 58, 58, 62, 69, 73, 74, 75, 76, 85, 88, 88, 103, 106, 111, 118, 120, 131, 134, 147, 175, 220, 223, 249, 255, 368, 393, 401, 401, 504, 509], "ζ = 1/4*": [10, 14, 26, 29, 39, 41, 42, 49, 50, 52, 55, 57, 57, 58, 63, 68, 71, 75, 76, 77, 79, 88, 89, 103, 106, 111, 118, 120, 131, 134, 147, 175, 220, 223, 249, 255, 368, 393, 401, 401, 505, 509], "ζ = 1/2": [16, 24, 25, 33, 40, 42, 43, 49, 51, 53, 53, 57, 58, 60, 63, 64, 67, 76, 76, 76, 80, 88, 88, 102, 106, 111, 118, 120, 131, 134, 147, 175, 220, 223, 249, 255, 368, 393, 401, 401, 505, 509]}}, "density_of_states": {"bin_width_cm-1": 40, "percent_of_modes": [9, 39, 17, 8, 2, 5, 5, 0, 0, 8, 2, 0, 5]}, "mean_frequency_cm-1": 142, "mean_frequency_by_element_cm-1": {"Cs": 55, "Si": 372, "Se": 128}, "debye_temperature_of_the_mean_frequency_K": 273, "widest_gap_cm-1": 113, "branch_groups": [{"branches": 28, "range_cm-1": [0, 123], "kinetic_energy_percent": {"Se": 55, "Cs": 43}}, {"branches": 2, "range_cm-1": [129, 135], "kinetic_energy_percent": {"Se": 94}}, {"branches": 1, "range_cm-1": [146, 148], "kinetic_energy_percent": {"Se": 86, "Si": 13}}, {"branches": 1, "range_cm-1": [172, 175], "kinetic_energy_percent": {"Se": 90, "Si": 10}}, {"branches": 2, "range_cm-1": [219, 223], "kinetic_energy_percent": {"Se": 99}}, {"branches": 2, "range_cm-1": [249, 255], "kinetic_energy_percent": {"Se": 100}}, {"branches": 1, "range_cm-1": [368, 372], "kinetic_energy_percent": {"Si": 82, "Se": 18}}, {"branches": 3, "range_cm-1": [387, 409], "kinetic_energy_percent": {"Si": 82, "Se": 18}}, {"branches": 2, "range_cm-1": [501, 518], "kinetic_energy_percent": {"Si": 85, "Se": 15}}], "zero_point_energy_meV_per_atom": 26.4, "vibrational_free_energy_meV_per_atom": {"50 K": 24, "100 K": 16, "200 K": -13, "298 K": -54, "600 K": -220, "1000 K": -501}, "vibrational_entropy_J_per_K_mol_atoms": {"50 K": 10.0, "100 K": 20.9, "200 K": 34.9, "298 K": 44.0, "600 K": 60.8, "1000 K": 73.4}, "isochoric_heat_capacity_J_per_K_mol_atoms": {"50 K": 13.0, "100 K": 18.2, "200 K": 22.0, "298 K": 23.4, "600 K": 24.5, "1000 K": 24.8}, "isochoric_specific_heat_at_298_K_J_per_g_K": 0.269, "mean_on_site_force_constant_N_per_m": {"Cs": 26, "Si": 260, "Se": 115}, "rms_displacement_along_one_axis_at_298_K_Å": {"Cs": 0.165, "Si": 0.135, "Se": 0.151}, "rms_displacement_along_one_axis_at_0_K_Å": {"Cs": 0.051, "Si": 0.052, "Se": 0.051}, "rms_displacement_by_axis_at_298_K_Å": {"Cs": {"a": 0.162, "b": 0.175, "c": 0.154}, "Si": {"a": 0.128, "b": 0.145, "c": 0.13}, "Se": {"a": 0.141, "b": 0.162, "c": 0.145}}}, "ground_state": {"method": "r²SCAN+rVV10", "program": "dft", "energy_above_hull_meV_per_atom": 0, "magnetic_order": "none"}, "notes_on_the_results": {"notes": ["The zone's boundary is listed only where a wave doubles the cell. The softest mode there has 53% of its kinetic energy on Se and 43% on Cs, and moves the atoms mostly along b."]}, "run_times": {"this_property": ["r²SCAN+rVV10 single point, 108 runs: from 12 s (14 atoms, 4×4×4 k-mesh) to 50 s (28 atoms, 32 k-points) on 16 vCPUs, summing to 53 min.", "r²SCAN DFPT permittivity and Born charges with their ground state (14 atoms, 36 k-points, further k-points of its own for the field's response): 46 s on 16 vCPUs (AMD EPYC).", "phonopy, phonon spectrum and thermal properties from given force constants (14 atoms): 9 s on 4 vCPUs (Intel Xeon).", "phonopy, phonon density of states from given force constants (14 atoms): 4 s on 4 vCPUs (Intel Xeon).", "phonopy, phonon dispersion from given force constants (14 atoms): 1 s on 4 vCPUs (Intel Xeon).", "Together these used 14 vCPU-hours."]}}